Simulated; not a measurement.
{"compound": "Cr(CH2tBu)4", "formula": "C20H44Cr", "g_per_mol": 336.6, "ligands_with_charges_guessed_from_their_bond_lengths": {"CH2tBu": "CC(C)(C)[CH2-], bound by 1 C"}, "crystal": "The start is a measured structure (at 203 K, Schulzke et al., 2002, doi:10.1021/om020237z; COD 4076886). Some of its sites were disordered, and only one of each was kept. As it's used here, it's in Pbca and is made of molecules, with 8 C20H44Cr in a primitive cell.", "method": "Plane-wave PAW DFT in VASP 6.6.1, at 520 eV, without spin–orbit coupling. rev-vdW-DF2 relaxed the crystal, with its cell and in its starting symmetry unless a mode at Γ proved clearly unstable, and the free molecule. r²SCAN-D4, r²SCAN+rVV10 and, in all but the dearest crystals, PBE0-D4 are single points on those structures. The compound is taken to stay this crystal and to evaporate whole: melting, other crystal forms, the loss of a ligand and decomposition weren't calculated, so a value doesn't show that it can be sublimed. Each molecule is in a cube that keeps it over 9 Å from its images, with a dipole correction. The crystal's k-mesh is 1×1×1 for its energies, in a primitive cell of 14.6×16.5×18.2 Å, and repeats over at least 10.5 Å for its relaxation. PBE0's exact exchange is cut off at 7 Å in both phases. No larger or smaller molecule was tried in the vapour. Its vibrations weren't calculated, so it has no vapour pressure, and the crystal's stability is untested.", "known_errors": ["In a check against measurements, rev-vdW-DF2 met our marks for enthalpies and temperatures, but missed our mark for changes between like compounds. They're mostly halides, carbonyls, cyclopentadienyls and β-diketonates, with no amide or alkoxide. Some vibrations, single points and gases' shapes were redone after its first scores.", "On 69 measured crystals the enthalpy's mean error was 13% in rev-vdW-DF2, 13% in r²SCAN-D4, 19% in r²SCAN+rVV10 and 11% in PBE0-D4, with biases of +8%, +3%, +17% and +3%. Part of that is the measurements', as two of one compound differ by 13% on average, in the 39 that have several. In rev-vdW-DF2 the change between 92 like pairs was off by 14 kJ/mol (81% of its mean size), with the right sign in 40 of the 53 changes of 10 kJ/mol or more.", "On 29, the kelvins at which a measured pressure is reached were off by 8%, 12%, 8% and 12%, in that order of methods, and the pressures by a mean 1.0, 1.6, 1.0 and 1.7 powers of ten. For the 16 metal-organics, hypothetical packings included, log10 of the calculated pressure over the measured one averaged +1.2, +1.9, +0.1 and +2.4, and 9 M(acac)3's entropies of sublimation were 12 to 20% too high, which r²SCAN+rVV10's high enthalpies offset.", "Hypothetical packings were off by 24% in 25 enthalpies and 15% in 6 temperatures, in rev-vdW-DF2. The worst temperature, ZrBr4's, was off by -44%.", "A second DFT program, our DFT code, repeated 44 early crystals' static energies on the same structures. It differed by a mean 1.5% in r²SCAN+rVV10, but was always lower in rev-vdW-DF2: by 4 to 7% for compounds with carbon, and by up to 18% for halides.", "In small crystals, 680 eV (six tested) or finer grids (five) moved the static energies by 0.6% at most. Another 3 Å on the least vacuum and the mesh's least repeat (eleven) moved them by up to 0.3%, or 2% in SbI3. A larger cell for the vibrations moved six crystals' entropies by up to 1.6%, and their lowest optical modes by up to 7%, but in 39 whose first cell had forces of over 0.04 eV/Å it moved the entropy by up to 6%, and in 17 of those a low mode by 10 to 58%. ", "For a random 30 early molecules of over 35 atoms, a longer search of the gas's shapes, from another seed, gained at most 0.6 kJ/mol (0.3% of the static energy). "], "spin": {"net_unpaired_electrons": "2", "about": "The lowest that was found in r²SCAN, for the molecule in its starting shape. It's held in both phases, with the crystal's molecules parallel.", "others_in_kJ_per_mol_above_it": {"0": 186, "4": 307}}, "sublimation": [{"change": "Cr(CH2tBu)4, crystal → Cr(CH2tBu)4, gas", "static_energy_kJ_per_mol": {"rev-vdW-DF2": 112.0, "r²SCAN-D4": 95.1, "r²SCAN+rVV10": 111.4, "PBE0-D4": 89.6, "range": "22.4 kJ/mol, 22% of their mean size"}, "enthalpy_at_298_K_kJ_per_mol_guessed_as_2RT_less": {"rev-vdW-DF2": 107.1, "r²SCAN-D4": 90.1, "r²SCAN+rVV10": 106.4, "PBE0-D4": 84.6, "range": "22.5 kJ/mol, 23% of their mean size"}}], "parts_of_the_first_static_energy_kJ_per_mol": {"parting_the_rigid_molecules_in_rev-vdW-DF2": 117.4, "their_relaxing_in_the_gas_in_rev-vdW-DF2": -5.4, "the_D4_term_of_r²SCAN-D4": 74.3, "the_D4_term_of_PBE0-D4": 112.6}, "in_rev-vdW-DF2": {"mean_bonds_Å": {"measured": {"Cr–C": 2.0}, "relaxed_crystal": {"Cr–C": 1.999}, "gas": {"Cr–C": 1.995}}, "crystal": {"density_g_per_cm3": 1.018, "short_contacts_between_molecules_Å": {"H···H": 2.19, "C···H": 2.94, "C···C": 3.73}, "space_group": "Pbca", "hall_symbol": "-P 2ac 2ab", "cell_Å_and_degrees": [14.637, 16.502, 18.188, 90.0, 90.0, 90.0], "fractional_sites": "Cr 0.8621 0.1132 0.6358; C 0.6377 0.0164 0.4959; C 0.8042 0.9921 0.4787; C 0.7216 0.9293 0.5851; C 0.7621 0.1677 0.8117; C 0.6699 0.2370 0.7142; C 0.7848 0.3152 0.7864; C 0.8756 0.2328 0.4803; C 0.0045 0.2848 0.5581; C 0.0362 0.1948 0.4512; C 0.9810 0.0650 0.8102; C 0.0727 0.0141 0.7037; C 0.9778 0.9183 0.7772; C 0.7293 0.0051 0.5366; C 0.7641 0.2322 0.7510; C 0.9686 0.2118 0.5143; C 0.9826 0.0050 0.7459; C 0.7470 0.0810 0.5841; C 0.8389 0.2142 0.6937; C 0.9628 0.1366 0.5643; C 0.9000 0.0171 0.6947; H 0.5813 0.0280 0.5347; H 0.6412 0.0678 0.4572; H 0.6204 0.9613 0.4642; H 0.8128 0.0464 0.4441; H 0.8707 0.9779 0.5042; H 0.7862 0.9411 0.4422; H 0.6665 0.9364 0.6261; H 0.7854 0.9166 0.6150; H 0.7053 0.8759 0.5512; H 0.8281 0.1647 0.8405; H 0.7473 0.1070 0.7893; H 0.7089 0.1822 0.8528; H 0.6692 0.2839 0.6710; H 0.6170 0.2528 0.7550; H 0.6504 0.1790 0.6888; H 0.7829 0.3638 0.7448; H 0.8531 0.3155 0.8120; H 0.7339 0.3298 0.8293; H 0.8484 0.1818 0.4479; H 0.8820 0.2854 0.4433; H 0.8246 0.2482 0.5227; H 0.0737 0.2725 0.5797; H 0.9601 0.2994 0.6050; H 0.0086 0.3391 0.5228; H 0.0130 0.1433 0.4172; H 0.1047 0.1801 0.4727; H 0.0427 0.2484 0.4151; H 0.9183 0.0575 0.8430; H 0.9842 0.1283 0.7909; H 0.0398 0.0546 0.8470; H 0.1311 0.9968 0.7388; H 0.0838 0.0771 0.6859; H 0.0741 0.9751 0.6544; H 0.9806 0.8728 0.7328; H 0.9139 0.9089 0.8082; H 0.0356 0.9068 0.8148; H 0.6982 0.0815 0.6310; H 0.7334 0.1369 0.5518; H 0.9080 0.2215 0.7188; H 0.8344 0.2596 0.6487; H 0.0261 0.1314 0.5974; H 0.9584 0.0805 0.5305; H 0.8355 0.0039 0.7250; H 0.9040 0.9723 0.6489"}, "gas": {"Cr(CH2tBu)4": {"search": "The learned potential OrbMol-v2 relaxed 40 shaken starts, with any groups turned, and no other isomer tried. DFT relaxed the shape that it has in the crystal's start, and the potential's lowest. The first ended lower, by 0.4 kJ/mol.", "ligand_atoms_at_bonding_distance": "Cr has 4 C", "dipole_D": 0.0, "structure_Å": "Cr 0.000 0.000 0.000; C -0.929 -3.215 -2.892; C -1.651 -3.052 -0.505; C -2.677 -1.556 -2.238; C 0.189 2.794 -2.110; C 2.098 1.364 -2.887; C 2.529 3.339 -1.422; C 2.407 -2.471 0.627; C 2.983 -0.681 2.288; C 1.741 -2.719 3.023; C -0.945 2.729 1.988; C -2.404 0.874 2.838; C -3.341 2.596 1.291; C -1.380 -2.243 -1.783; C 1.545 2.188 -1.715; C 1.921 -1.710 1.871; C -2.086 1.765 1.628; C -0.268 -1.195 -1.575; C 1.435 1.310 -0.452; C 0.570 -1.010 1.624; C -1.737 0.895 0.403; H -0.709 -2.672 -3.825; H -0.018 -3.757 -2.591; H -1.715 -3.960 -3.106; H -0.730 -3.530 -0.133; H -2.052 -2.413 0.299; H -2.389 -3.848 -0.700; H -2.516 -1.004 -3.179; H -3.048 -0.843 -1.487; H -3.469 -2.302 -2.415; H -0.251 3.365 -1.276; H -0.530 2.013 -2.406; H 0.307 3.482 -2.964; H 3.092 0.954 -2.641; H 2.205 1.991 -3.787; H 1.439 0.520 -3.141; H 3.512 2.946 -1.119; H 2.152 3.979 -0.607; H 2.672 3.971 -2.315; H 1.651 -3.195 0.282; H 3.330 -3.030 0.852; H 2.627 -1.784 -0.206; H 2.675 -0.152 3.204; H 3.153 0.072 1.504; H 3.946 -1.178 2.492; H 1.011 -3.498 2.752; H 1.378 -2.215 3.933; H 2.697 -3.215 3.265; H -0.669 3.360 1.128; H -0.044 2.184 2.313; H -1.249 3.396 2.812; H -2.681 1.489 3.710; H -1.544 0.251 3.124; H -3.250 0.202 2.616; H -4.181 1.940 1.011; H -3.146 3.277 0.447; H -3.654 3.204 2.156; H -0.281 -0.472 -2.418; H 0.731 -1.684 -1.590; H 1.377 1.947 0.458; H 2.354 0.695 -0.350; H 0.383 -0.274 2.434; H -0.261 -1.747 1.666; H -1.847 1.484 -0.534; H -2.456 0.051 0.334"}}}, "run_times": ["r²SCAN single point on a molecule, to choose its spin, in VASP, 3 runs (65 atoms): 163 to 291 s each on 16 vCPUs (AMD EPYC, Intel Xeon).", "rev-vdW-DF2 relaxation of a crystal and its cell in VASP, 3 runs (520 atoms): 10,195 to 11,315 s each on 32 vCPUs (AMD EPYC, Intel Xeon).", "single points on a crystal, up to r²SCAN+rVV10, in VASP (520 atoms): 6,380 s on 32 vCPUs (AMD EPYC).", "single points on a crystal, up to PBE0, in VASP (520 atoms): 19,560 s on 32 vCPUs (Intel Xeon).", "rev-vdW-DF2 single point on a molecule in its crystal's shape, in VASP (65 atoms): 269 s on 16 vCPUs (AMD EPYC).", "a search of a molecule's shapes, with the learned potential OrbMol-v2 (65 atoms): 220 s on 8 vCPUs (AMD EPYC).", "rev-vdW-DF2 relaxation of a molecule in VASP, 2 runs (65 atoms): 976 to 1,117 s each on 16 vCPUs (AMD EPYC).", "single points on a molecule, up to r²SCAN+rVV10, in VASP (65 atoms): 2,321 s on 16 vCPUs (AMD EPYC).", "single points on a molecule, up to PBE0, in VASP (65 atoms): 1,355 s on 16 vCPUs (AMD EPYC)."]}